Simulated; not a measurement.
{"stack_from_the_bottom_up": "Al3Nb(112) | 7 atomic planes of N-terminated TiN(111) | Al3Nb(112)", "subject": "The electrical resistance and the adhesion of a thin crystalline layer between two conductors, as at the floor of a via in a chip's wiring.", "series": ["Conductors on both sides of 7 atomic planes of N-terminated TiN(111) (what changes is the conductor, and with it the match of the lattices)", "Liners between two crystals of Al3Nb(112) (what changes is the liner, which is one sheet, a film of about 1 nm, or a few such films)"], "method": {"structure": "Plane-wave PAW r²SCAN in our DFT code, at 0 K, with a smooth cutoff centred on 510 eV and no spin–orbit coupling. The slab has 182 atoms and 81 Å², with vacuum beyond it and a dipole correction. Its crystals share one plane lattice, at which each bulk was relaxed along the normal. Each lead's outer planes keep that bulk's spacing, and the upper ones move as one block. The rest was relaxed with 10 k-points in the plane and 0.2 eV of Gaussian smearing, without spin.", "search": "The learned potentials PET-MAD-XS and PET-MAD proposed forms, in 1,620 relaxations and short anneals. Those varied each crystal's translation and twin, and the number of each lead's atoms at its face (by whole formula units), which come from or go to its bulk. The first, independent searches ended 0.05 and 0.07 J/m² over PET-MAD's lowest, and others went on from their forms, so a lower one may well exist. r²SCAN relaxed 6 forms, and the lowest that kept both leads' crystals whole is given, whose start PET-MAD had put 0.04 J/m² over its own. The faces, their terminations and orientation, and the repeat were chosen, and not searched. The interfaces were kept sharp, so mixing and reaction weren't tried.", "resistance": "Landauer transmission at zero bias between two semi-infinite perfect crystals, from plane-wave PAW DFT in our DFT code, in r²SCAN, PBEsol and LAK (the meta-GGA of Lebeda, Aschebrock and Kümmel), all on one structure. The junction's potential comes from a slab of 302 atoms, with about 15 Å or more of each crystal, k-points that span 57 Å or more, Fermi–Dirac occupations at 300 K and no search for lower electronic states. Each crystal's potential comes from a bulk run of its own. The plane waves fade out smoothly around 510 eV in r²SCAN, 480 eV in PBEsol and 570 eV in LAK. The conductance per area, G, is averaged over the electrons' energies at 300 K, with the atoms at rest, and is summed over 784 inequivalent k-points in r²SCAN, which the program refined. With G₁ and G₂ the perfect crystals' ballistic conductances, the specific resistance is 1/G − (1/G₁ + 1/G₂)/2, a formula that takes the arriving electrons' directions to be randomised. 1 fΩ m² is 10⁻¹⁵ Ω m².", "adhesion": "The work of adhesion parts two materials. A bare lead is left with a perfect, pure face, for which any atoms come from or go to its bulk, and a film stays on its other side. The stack has the same layers from both ends, so only its upper side was parted. Each half keeps the stack's plane lattice, and was shaken and relaxed by r²SCAN, with no search for reconstructions. The energies are single points with 22 k-points and 0.15 eV of smearing, extrapolated to none, each with a search for lower electronic states, which tries other magnetic orders in r²SCAN only. PBEsol and RPBE use r²SCAN's structures, scaled evenly to their own mean volume of the two leads."}, "checks_and_errors": {"resistance": "This method missed its lab check. On sharp joins of 27 pairs of elemental metals, the main method differed from the resistances measured in cold, mostly sputtered multilayers by a factor of 1.8 on average, with 16 too high, and several off by over threefold. A magnet counted by a quarter of the sum of its two spins' resistances. Without the 4 pairs that mix most in those samples the mean factor was 1.6. Where two pairs' measurements differ by over 75%, it ordered them rightly 83% of the time. Through a layer of h-BN it was many orders of magnitude under the one measurement, whose transferred sheet may not have been in clean contact. We found no usable measurement for a conducting liner, a residue or a compound's join. As a second code, SIESTA with TBtrans repeated 88 of our smaller junctions in PBEsol, on the same structures and by the same formula. Of those, 53 had a liner or residue, and 81 were drawn at random. It gave no result on 2 more. It hadn't finished 2 more. Our DFT code's whole resistance differed from SIESTA's by a median 1.9%, and by at most 17%.", "adhesion": "Works of adhesion missed our lab check, on 12 similar pairs, nearly all with Cu. Clean cells at 0 K differed from the measurements, most of which were made hot, by 99% of their size on average (10 too high).", "our_tests_of_these_stacks": "In 12 stacks, longer leads with refined k-points moved the resistance by under 4%, but by 9% through graphene. In eight, denser k-points moved the work by under 1%. Relaxing 4 Å more of each lead moved the work by up to 3%, and the resistance by up to 4% in six joins and by 5, 9 and 21% through three crystalline films. In 11 such stacks drawn at random, a search of twice the effort from another seed found a form over 0.01 J/m² lower once, by 0.08 J/m². The match matters more: Mo(001) | TiN(001) | Mo(001) had about three times the resistance and twice the adhesion with Mo[100] along TiN[110], atom for atom, as with their cube axes aligned, at 8:9 cells. ", "limits": "The film has no vacancies or grain boundaries, and its atoms are at rest, so it lacks a real film's own resistivity, and its resistance needn't rise with its thickness. A real liner is often amorphous, off its formula or oxidised. A small repeat has no widely spaced misfit dislocations, and fixes the crystals' orientation and strain."}, "layers_in_r²SCAN": {"lower Al3Nb": {"crystal": "D022", "surface_cells": 3, "principal_strains_in_the_plane_percent": [-0.6, -1.5], "strain_along_the_normal_percent": 0.3}, "TiN": {"crystal": "rock salt", "surface_cells": 10, "principal_strains_in_the_plane_percent": [3.1, 1.2], "height_from_its_lowest_atom_to_its_highest_A": 7.54, "mean_and_largest_distance_of_an_atom_from_its_crystal's_site_A": [0.08, 0.22], "least_angle_between_its_closest_rows_of_metal_atoms_and_those_of_the_crystal_below_deg": 28}, "upper Al3Nb": {"crystal": "D022", "surface_cells": 3, "principal_strains_in_the_plane_percent": [-0.6, -1.5], "strain_along_the_normal_percent": 0.3, "least_angle_between_its_closest_rows_of_metal_atoms_and_those_of_the_crystal_below_deg": 28, "orientation": "the lower lead's"}, "atoms_added_to_the_lower_and_the_upper_lead's_perfect_face": [-4, -4]}, "resistance": {"by_method": {"r²SCAN": {"specific_resistance_fOhm_m2": 22.6, "conductance_per_fOhm_m2": 0.03069, "perfect_crystal's_ballistic_conductance_per_fOhm_m2": 0.1, "percent_of_channels_reflected": 69.3, "program's_estimate_of_the_k_sum's_error_in_the_conductance_percent": 1.0}, "PBEsol": {"specific_resistance_fOhm_m2": 20.7, "conductance_per_fOhm_m2": 0.0335, "perfect_crystal's_ballistic_conductance_per_fOhm_m2": 0.11, "percent_of_channels_reflected": 69.5, "program's_estimate_of_the_k_sum's_error_in_the_conductance_percent": 1.0}, "LAK": {"specific_resistance_fOhm_m2": 21.8, "conductance_per_fOhm_m2": 0.03101, "perfect_crystal's_ballistic_conductance_per_fOhm_m2": 0.0962, "percent_of_channels_reflected": 67.8, "change_in_the_resistance_on_every_other_k_point_percent": -0.7}}, "range_across_methods_as_percent_of_their_mean": 8.5, "what_it_adds_to_a_via_of_10_by_10_nm_in_r²SCAN_ohm": 226}, "adhesion": {"TiN | upper Al3Nb": {"work_of_adhesion_J_m2": {"r²SCAN": 3.11, "PBEsol": 3.69, "RPBE": 2.49}, "work_functions_of_the_parted_faces_in_r²SCAN_eV": {"lower half": 6.58, "upper half": 4.3}}}, "other_low_forms": [{"r²SCAN_energy_over_the_given_form_J_m2": 0.036, "r²SCAN_specific_resistance_fOhm_m2": 15.7, "doubts": ["Some of these results are doubtful; see the notes after them."], "notes_on_the_results": {"doubts": ["In r²SCAN: a crystal has few channels. "]}}], "with_copper_for_comparison": {"Cu(111) | 7 atomic planes of N-terminated TiN(111) | Cu(111)": {"specific_resistance_fOhm_m2": {"r²SCAN": 2.62, "PBEsol": 2.2, "LAK": 2.89}, "work_of_adhesion_J_m2": {"r²SCAN": 1.85, "PBEsol": 2.19, "RPBE": 0.94}}}, "bonds_and_charges_in_r²SCAN": {"lower Al3Nb | TiN": {"spacing_of_the_two_first_layers_A": 1.04, "their_ranges_of_heights_A": [0.1, 0.26], "pairs_of_the_two_materials": {"Al-N": {"shortest_A": 1.93, "within_2.3_A": {"per_nm2": 22.3, "mean_A": 2.0}}, "Al-Ti": {"shortest_A": 2.84, "within_3.19_A": {"per_nm2": 22.3, "mean_A": 2.93}}, "Nb-N": {"shortest_A": 2.03, "within_2.59_A": {"per_nm2": 7.4, "mean_A": 2.1}}, "Nb-Ti": {"shortest_A": 2.85, "within_3.48_A": {"per_nm2": 7.4, "mean_A": 2.92}}}, "atoms_at_the_interface": {"lower Al3Nb": {"Nb": {"atoms": 2}, "Al": {"atoms": 6}}, "TiN": {"N": {"atoms": 10}}}}, "TiN | upper Al3Nb": {"spacing_of_the_two_first_layers_A": 1.05, "their_ranges_of_heights_A": [0.24, 0.08], "pairs_of_the_two_materials": {"N-Al": {"shortest_A": 1.92, "within_2.3_A": {"per_nm2": 22.3, "mean_A": 2.0}}, "N-Nb": {"shortest_A": 2.04, "within_2.59_A": {"per_nm2": 7.4, "mean_A": 2.12}}, "Ti-Al": {"shortest_A": 2.83, "within_3.19_A": {"per_nm2": 22.3, "mean_A": 2.9}}, "Ti-Nb": {"shortest_A": 2.83, "within_3.48_A": {"per_nm2": 7.4, "mean_A": 2.91}}}, "atoms_at_the_interface": {"TiN": {"N": {"atoms": 10}}, "upper Al3Nb": {"Nb": {"atoms": 2}, "Al": {"atoms": 6}}}}, "the leads' deeper relaxed planes": {"lower Al3Nb": {"Nb": {"atoms": 6}, "Al": {"atoms": 18}}, "upper Al3Nb": {"Nb": {"atoms": 6}, "Al": {"atoms": 18}}}}, "notes": ["In r²SCAN, PBEsol and LAK: a crystal has few channels. "], "structure": {"about": "The relaxed slab. Its first 24 atoms and its next 24 are perfect crystal, which the lower and the upper lead continue.", "cell_A": [[5.343, 0.0, 0.0], [0.0, 15.1366, 0.0], [0.0, 0.0, 42.0]], "atoms_A": [["Nb", 2.672, 5.752, 8.799], ["Nb", 2.672, 0.706, 8.799], ["Nb", 2.672, 10.798, 8.799], ["Al", 1.337, 3.229, 8.799], ["Al", 1.337, 13.32, 8.799], ["Al", 1.337, 8.275, 8.799], ["Al", 4.006, 3.229, 8.799], ["Al", 4.006, 13.32, 8.799], ["Al", 4.006, 8.275, 8.799], ["Al", 0.0, 5.752, 8.799], ["Al", 0.0, 0.706, 8.799], ["Al", 0.0, 10.798, 8.799], ["Nb", 0.0, 7.19, 6.5], ["Nb", 0.0, 2.144, 6.5], ["Nb", 0.0, 12.236, 6.5], ["Al", 4.008, 4.667, 6.5], ["Al", 4.008, 14.758, 6.5], ["Al", 4.008, 9.713, 6.5], ["Al", 1.335, 4.667, 6.5], ["Al", 1.335, 14.758, 6.5], ["Al", 1.335, 9.713, 6.5], ["Al", 2.672, 7.19, 6.5], ["Al", 2.672, 2.144, 6.5], ["Al", 2.672, 12.236, 6.5], ["Al", 0.789, 9.945, 32.219], ["Al", 0.789, 4.9, 32.219], ["Al", 0.789, 14.991, 32.219], ["Al", 4.795, 7.423, 32.219], ["Al", 4.795, 2.377, 32.219], ["Al", 4.795, 12.468, 32.219], ["Al", 2.126, 7.423, 32.219], ["Al", 2.126, 2.377, 32.219], ["Al", 2.126, 12.468, 32.219], ["Nb", 3.46, 9.945, 32.219], ["Nb", 3.46, 4.9, 32.219], ["Nb", 3.46, 14.991, 32.219], ["Al", 3.46, 8.507, 34.518], ["Al", 3.46, 3.462, 34.518], ["Al", 3.46, 13.553, 34.518], ["Al", 2.123, 5.985, 34.518], ["Al", 2.123, 0.939, 34.518], ["Al", 2.123, 11.03, 34.518], ["Al", 4.797, 5.985, 34.518], ["Al", 4.797, 0.939, 34.518], ["Al", 4.797, 11.03, 34.518], ["Nb", 0.789, 8.507, 34.518], ["Nb", 0.789, 3.462, 34.518], ["Nb", 0.789, 13.553, 34.518], ["Nb", 1.32, 12.215, 15.805], ["Nb", 1.331, 6.262, 15.809], ["Al", 3.78, 13.809, 15.769], ["Al", 3.77, 7.861, 15.87], ["Al", 3.814, 1.847, 15.81], ["Al", 1.167, 0.191, 15.81], ["Al", 1.332, 9.228, 15.827], ["Al", 1.33, 3.227, 15.844], ["Nb", 2.649, 2.919, 13.383], ["Nb", 2.637, 13.075, 13.341], ["Nb", 2.636, 8.004, 13.412], ["Al", 1.358, 0.399, 13.269], ["Al", 1.355, 10.501, 13.432], ["Al", 1.316, 5.369, 13.286], ["Al", 4.011, 0.353, 13.407], ["Al", 3.974, 10.475, 13.46], ["Al", 3.962, 5.393, 13.563], ["Al", 5.306, 2.886, 13.482], ["Al", 5.303, 12.966, 13.429], ["Al", 5.311, 7.858, 13.521], ["Nb", -0.001, 4.328, 11.112], ["Nb", 0.005, 14.416, 11.113], ["Nb", -0.001, 9.373, 11.169], ["Al", 4.011, 1.809, 11.122], ["Al", 4.013, 11.891, 11.111], ["Al", 4.006, 6.836, 11.162], ["Al", 1.331, 1.836, 11.079], ["Al", 1.331, 11.903, 11.095], ["Al", 1.331, 6.87, 11.091], ["Al", 2.677, 4.335, 11.092], ["Al", 2.679, 14.425, 11.062], ["Al", 2.675, 9.392, 11.117], ["N", 0.286, 1.708, 16.732], ["N", 2.942, 0.217, 16.745], ["N", 0.244, 13.855, 16.747], ["N", 3.015, 12.356, 16.914], ["N", 0.401, 10.68, 16.928], ["N", 2.916, 9.189, 16.989], ["N", 0.232, 7.817, 16.787], ["N", 3.05, 6.303, 16.905], ["N", 0.427, 4.66, 16.864], ["N", 2.943, 3.116, 16.987], ["Ti", 4.811, 3.331, 18.068], ["Ti", 2.114, 1.696, 18.225], ["Ti", 4.785, 0.149, 18.168], ["Ti", 2.046, 13.788, 18.178], ["Ti", 4.698, 12.233, 18.026], ["Ti", 2.176, 10.77, 18.103], ["Ti", 4.831, 9.344, 18.086], ["Ti", 2.089, 7.726, 18.23], ["Ti", 4.712, 6.168, 18.006], ["Ti", 2.178, 4.725, 18.103], ["N", 3.89, 1.676, 19.287], ["N", 1.178, 0.185, 19.304], ["N", 3.871, 13.799, 19.308], ["N", 1.212, 12.284, 19.303], ["N", 3.898, 10.76, 19.323], ["N", 1.192, 9.268, 19.329], ["N", 3.891, 7.748, 19.321], ["N", 1.208, 6.209, 19.305], ["N", 3.907, 4.708, 19.318], ["N", 1.203, 3.193, 19.313], ["Ti", 2.985, 3.189, 20.509], ["Ti", 0.261, 1.658, 20.504], ["Ti", 2.909, 0.161, 20.486], ["Ti", 0.327, 13.835, 20.494], ["Ti", 3.046, 12.288, 20.542], ["Ti", 0.325, 10.761, 20.527], ["Ti", 2.928, 9.264, 20.497], ["Ti", 0.288, 7.716, 20.527], ["Ti", 3.044, 6.213, 20.533], ["Ti", 0.359, 4.73, 20.494], ["N", 2.093, 1.684, 21.72], ["N", 4.785, 0.17, 21.719], ["N", 2.091, 13.786, 21.725], ["N", 4.78, 12.282, 21.719], ["N", 2.08, 10.783, 21.72], ["N", 4.773, 9.272, 21.721], ["N", 2.092, 7.733, 21.71], ["N", 4.787, 6.192, 21.72], ["N", 2.06, 4.711, 21.747], ["N", 4.778, 3.203, 21.722], ["Ti", 1.2, 3.175, 22.953], ["Ti", 3.941, 1.637, 22.918], ["Ti", 1.282, 0.191, 22.999], ["Ti", 3.894, 13.831, 22.868], ["Ti", 1.143, 12.198, 22.949], ["Ti", 3.794, 10.752, 22.929], ["Ti", 1.275, 9.302, 23.016], ["Ti", 3.918, 7.747, 22.826], ["Ti", 1.184, 6.214, 22.929], ["Ti", 3.811, 4.718, 22.887], ["N", 0.413, 1.807, 24.249], ["N", 2.878, 0.16, 24.223], ["N", 0.406, 13.702, 24.268], ["N", 3.07, 12.357, 24.033], ["N", 0.21, 10.811, 24.14], ["N", 2.95, 9.186, 24.124], ["N", 0.42, 7.647, 24.238], ["N", 3.051, 6.287, 24.058], ["N", 0.104, 4.727, 24.194], ["N", 3.036, 3.127, 24.029], ["Nb", 4.667, 9.189, 25.233], ["Nb", 4.744, 0.21, 25.223], ["Al", 2.239, 7.635, 25.165], ["Al", 2.207, 13.588, 25.233], ["Al", 2.213, 1.865, 25.243], ["Al", 4.661, 6.239, 25.184], ["Al", 4.676, 12.229, 25.194], ["Al", 4.625, 3.283, 25.199], ["Nb", 3.485, 2.606, 27.633], ["Nb", 3.483, 7.662, 27.599], ["Nb", 3.473, 12.795, 27.626], ["Al", 4.764, 5.167, 27.644], ["Al", 4.808, 10.338, 27.677], ["Al", 4.808, 0.181, 27.846], ["Al", 2.141, 5.208, 27.541], ["Al", 2.163, 10.284, 27.485], ["Al", 2.129, 0.199, 27.547], ["Al", 0.814, 2.715, 27.534], ["Al", 0.804, 7.806, 27.513], ["Al", 0.802, 12.855, 27.525], ["Nb", 0.797, 1.291, 29.924], ["Nb", 0.784, 6.326, 29.867], ["Nb", 0.789, 11.369, 29.881], ["Al", 2.12, 3.802, 29.897], ["Al", 2.118, 8.852, 29.868], ["Al", 2.123, 13.905, 29.882], ["Al", 4.806, 3.786, 29.924], ["Al", 4.792, 8.83, 29.918], ["Al", 4.797, 13.858, 29.967], ["Al", 3.46, 1.289, 29.955], ["Al", 3.452, 6.294, 29.901], ["Al", 3.453, 11.35, 29.914]]}, "run_times": ["r²SCAN relaxation of a bulk crystal, in our DFT code (4 atoms): 17 s on 16 vCPUs (AMD EPYC).", "r²SCAN relaxation of a bulk crystal, in our DFT code (2 atoms): 5 s on 8 vCPUs (AMD EPYC).", "r²SCAN relaxation of the bulk crystals on their common plane lattice, in our DFT code (4 atoms): 212 s on 16 vCPUs (Intel Xeon).", "search for the stack's forms with the learned potentials PET-MAD-XS and PET-MAD, 6 runs (182 atoms): 869 to 3,295 s each on 16 vCPUs (AMD EPYC, Intel Xeon).", "r²SCAN relaxation of the stack, in our DFT code, 6 runs (182 atoms): 22 to 51 s each on one H100.", "r²SCAN single point of a strained bulk crystal, in our DFT code (4 atoms): 136 s on 16 vCPUs (Intel Xeon).", "r²SCAN single point, in our DFT code, 3 runs (126 to 182 atoms): 61 to 75 s each on one H100.", "r²SCAN relaxation of one of the parted halves, in our DFT code (126 atoms): 30 s on one H100.", "PBEsol relaxation of a bulk crystal, in our DFT code (4 atoms): 120 s on 16 vCPUs (Intel Xeon).", "PBEsol single point, in our DFT code, 2 runs (126 to 182 atoms): 28 to 34 s each on one H100.", "RPBE relaxation of a bulk crystal, in our DFT code (4 atoms): 33 s on 16 vCPUs (Intel Xeon).", "RPBE single point, in our DFT code, 2 runs (126 to 182 atoms): 48 s each on one H100.", "r²SCAN relaxation of one of the parted halves, in our DFT code (60 atoms): 42 s on 16 vCPUs (AMD EPYC).", "r²SCAN single point, in our DFT code (60 atoms): 731 s on 16 vCPUs (AMD EPYC).", "PBEsol single point, in our DFT code (60 atoms): 181 s on 16 vCPUs (AMD EPYC).", "RPBE single point, in our DFT code (60 atoms): 173 s on 16 vCPUs (AMD EPYC).", "PBEsol single point of a strained bulk crystal, in our DFT code (4 atoms): 89 s on 16 vCPUs (AMD EPYC 9755).", "RPBE single point of a strained bulk crystal, in our DFT code (4 atoms): 78 s on 16 vCPUs (AMD EPYC 9755).", "r²SCAN transmission in our DFT code, 3 runs (302 atoms): 137 to 1,081 s each on one H100.", "PBEsol transmission in our DFT code, 2 runs (302 atoms): 121 to 724 s each on one H100.", "LAK transmission in our DFT code (302 atoms): 190 s on one H100."]}